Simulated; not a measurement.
{"defect": "F in place of O", "place": "3.0 Å from the electrode's outer plane at interface 1, in the amorphous HfO₂", "stack": "amorphous HfO₂ between Ru(0001) electrodes", "series": ["F in place of O, in a stack of amorphous HfO₂ between Ru(0001) electrodes, by its depth", "Impurities in place of O at interface 1, in a stack of amorphous HfO₂ between Ru(0001) electrodes, by the element", "F in place of O at the interface, for amorphous HfO₂ between electrodes, by the electrode"], "model": "The clean cell has 204 atoms and an area of 95 Å², with sides of 9.8 and 9.8 Å. It repeats the electrode and the oxide with no vacuum, so it's a shorted capacitor with two interfaces, whose outer planes of metal are 19.0 Å apart. The electrode is 5 atomic planes of hcp Ru(0001). It has r²SCAN's lattice. The oxide has its exact formula, with no further oxygen for the electrode. So thin a glass lies partly in layers along the electrodes. The learned potential PET-MAD melted the oxide and cooled it over 19 ps to its bulk's density, with springs that kept the electrode whole and the layers from mixing. r²SCAN took the lowest of 2 such stacks, tried 14 local disturbances on it (none of the last round lowered it by over 0.06 eV), and relaxed its atoms and period. It is one model, and a real interface has many structures. A barrier comes from a straight line through the oxide's inner potentials, extended towards the metal, though in a glass they can bend. ", "method": "Plane-wave PAW DFT, with waves that fade out about a cutoff of 510 eV and end at 561, a shifted 2×2×1 k-mesh and 0.2 eV of Gaussian smearing, extrapolated to none. The meta-GGA r²SCAN relaxed all the atoms. The screened hybrid HSE06, the meta-GGA LAK and the GGA PBEsol are single points on its structures. Each functional's last run had a search for lower electronic states, and a free spin unless a note says otherwise. A hybrid gives the oxide the widest gap of these, and is the least suited to the metal. The learned potential PET-MAD relaxed 15 starts at this site. r²SCAN relaxed 3 of the resulting forms. Before r²SCAN's lowest form was chosen, another learned potential relaxed 64 distortions of the best so far, and r²SCAN relaxed 3 of the new forms that it gave. The lattice is the clean stack's. Every formation energy includes r²SCAN's step to a 4×4×1 mesh, which is −0.01 eV. The oxide's band edges are its bulk's in the same functional, lined up by the potential at its inner atoms. A glass's lie in the tails of its bands. The cell is neutral, so any charge on the defect comes from the electrodes, whose Fermi level sets it. Every value is for this cell's 10.5 × 10¹³ defects per cm², with no correction to a lone defect. Inside the oxide that density favours smaller charges, lowers a positive defect's levels and raises a negative one's. No value has vibrations or temperature.", "known_errors": "Against 10 measured barriers for electrons, in stacks with stoichiometric interfaces, HSE06 was 1.34 eV off on average (42% of their size), mostly too low. That failed our check, as it did no better between like cases than predicting no change. Against 8 measured barriers for electrons, in stacks with oxidised interfaces, HSE06 was 0.80 eV off on average (25% of their size), mostly too low. That failed our check, as it did no better between like cases than predicting no change. A defect's shift of the barrier had the measured sign in 9 of 9 cases in HSE06, as a median over sites, though 7 of those medians were under 0.1 eV. No formation energy or size of a shift was checked. Where this model's barriers differ from a real gate's, a defect inside the oxide can take another charge there, and its energy differs by about its charge times that. In r²SCAN, doubling the cell's area (at one k-point) lowered the formation energies of charged defects inside the oxide by 0.07 to 0.21 eV in HfO₂ (four cases, averaging 3.5% of their mean size) and by 0.4 to 0.5 eV in SiO₂ (three, 23%). It moved two in amorphous Al₂O₃ by −0.1 and +0.7 eV, the second of which had rebuilt the small cell's glass, and two at an interface by up to 0.06 eV. A harder search, from other random starts, agreed within 0.02 eV in 22 of 23 sampled cases, and lowered one O vacancy in a glass by 1.4 eV (23%). Both used only PET-MAD. Further starts from another learned potential lowered 5 of 50 cases by over 0.1 eV, by a median of 0.4 eV (19%) and up to 4.8, and the method says whether this case had those. No search annealed, so a lower form can still be missed, above all in a glass.", "notes": ["In r²SCAN O111 has left its own site and taken the O's, so the values include that move.", "In r²SCAN O143 and O111 have moved in a chain, so in effect one O has left its site, 4.7 Å from the electrode's outer plane at interface 1, in the amorphous HfO₂, for a place 4.2 Å away and 2.3 Å from the electrode's outer plane at interface 1. So the values are of the defect together with that rearrangement.", "In r²SCAN the bonding also changed over 5 Å from the defect (5 bonds), which is particular to this model, and the bands' shifts include that dipole. Atoms there moved by up to 1.0 Å, so in another cell the energy could differ by half an eV or more.", "The barrier's shift is this form's, and not the defect's in general. In r²SCAN another form, in which no atom has left its site, is 0.42 eV higher, and at this cell's density shifts it by −0.12 eV instead of −0.23.", "With a free spin HSE06 makes a false magnet of this electrode (0.26 μB on its average atom), so its values here have no spin.", "In LAK the spins of far atoms differ from the clean stack's, which adds noise to that energy."], "conventions": "A formation energy exchanges atoms with F₂ molecules and O₂ molecules. Edges and peaks count from the Fermi level, and the near atoms' places from the defect, with z rising through the oxide from interface 1 to 2. The barrier runs from the Fermi level to the oxide's conduction edge. The bands' shift fades towards a far electrode because the two are shorted. The barrier's shift follows that of the bands back to the nearer interface, and a positive one raises the electrode's effective work function. A peak is one in the density of Kohn–Sham states on the oxide's atoms near the defect, between −5 and +2.8 eV, and isn't a charge transition level. An orbital of both spins that lay wholly on those atoms would count as two states.", "the_site_in_the_clean_stack_in_r²SCAN": [{"atom": "O120", "bonds_angstrom": ["Hf 2.15", "Ru 2.17", "Hf 2.20", "Hf 2.20"], "bader_charge": -1.32}], "electron_barrier_of_the_clean_interface_eV": {"HSE06": 2.34, "LAK": 1.93, "r²SCAN": 1.87, "PBEsol": 1.6}, "agreement_of_the_functionals": {"formation_energy": "the same sign in all, with a spread of 0.35 eV, or 61% of its mean size", "shift_of_the_barrier": "the same sign in all, with a spread of 0.08 eV, or 34% of its mean size"}, "relaxed_structure": {"r²SCAN": {"bonds_angstrom": {"F205": {"Hf157": 2.09, "Hf103": 2.12}}, "new_bonds_between_host_atoms_angstrom": {"Ru64–O86": 2.26, "Ru67–O111": 2.24, "Ru70–Hf103": 3.4, "Ru75–O86": 2.34, "Hf103–O122": 2.81, "Hf103–O143": 2.12, "O111–Hf167": 2.25, "O113–Hf186": 2.39, "Hf126–O187": 2.04, "O143–Hf182": 2.25}, "broken_bonds_angstrom": {"Ru70–O200": 2.85, "Ru71–O183": 2.6, "O86–Hf103": 4.06, "Hf94–O143": 3.99, "O97–Hf193": 2.86, "Hf98–O111": 4.57, "O105–Hf126": 3.05, "O111–Hf186": 3.64, "Hf126–O145": 3.46, "Hf126–O189": 2.95, "O143–Hf146": 4.03}, "largest_move_of_a_host_atom_angstrom": {"within 5 Å": 2.36, "beyond": 1.0}, "near_atoms_angstrom": {"F205": [0.0, 0.0, 0.0], "Hf157": [1.97, -0.59, -0.38], "Hf103": [-1.9, 0.86, -0.38], "O191": [-1.62, 0.36, 1.79], "O86": [0.79, -2.01, -1.36], "O168": [-0.8, 2.49, 0.34], "O141": [2.2, 1.43, 0.34], "O111": [-2.25, -1.24, -0.71], "O89": [1.87, -0.67, 1.88], "O196": [-0.1, -2.43, 1.44], "Hf202": [-0.12, -0.82, 2.79], "Ru63": [0.45, -0.49, -3.07], "Hf167": [-0.9, -3.0, -0.34], "O97": [0.53, 1.19, 2.93], "Hf108": [1.14, 3.23, -0.23], "Ru66": [-1.41, 1.44, -3.03], "Hf150": [-0.91, 2.57, 2.42]}}}, "other_minima_without_the_electronic_search": {"r²SCAN": [{"eV_higher": 0.42, "bonded_to": "three Hf and one Ru"}, {"eV_higher": 0.45, "bonded_to": "three Hf"}, {"eV_higher": 0.64, "bonded_to": "two Hf"}, {"eV_higher": 0.78, "bonded_to": "three Hf and one Ru"}]}, "electrons": {"HSE06": {"oxide_edges_nearest_the_defect_in_the_clean_stack_eV": {"valence": -3.19, "conduction": 2.36}, "those_edges_as_the_layer_of_defects_shifts_them_eV": {"valence": -3.46, "conduction": 2.09}, "peaks_that_it_adds_in_that_gap": "none found", "bader_electrons_gained_by_the_electrode": 0.35, "bader_charges": {"F205": -0.82, "Hf157": 2.64, "Hf103": 2.56}, "their_changes_from_the_clean_stack": {"Hf157": 0.06, "Hf103": 0.02}, "shift_of_the_oxide's_bands_eV_by_distance_from_that_interface": {"5 Å": -0.28, "8 Å": -0.19, "10 Å": -0.2, "13 Å": -0.24, "15 Å": -0.14}}, "LAK": {"oxide_edges_nearest_the_defect_in_the_clean_stack_eV": {"valence": -2.63, "conduction": 1.95}, "those_edges_as_the_layer_of_defects_shifts_them_eV": {"valence": -2.86, "conduction": 1.73}, "peaks_that_it_adds_in_that_gap": "none found", "bader_electrons_gained_by_the_electrode": 0.37, "bader_charges": {"F205": -0.82, "Hf157": 2.64, "Hf103": 2.56}, "their_changes_from_the_clean_stack": {"Hf157": 0.06, "Hf103": 0.02}, "spin_on_the_near_atoms_muB": 0.04, "shift_of_the_oxide's_bands_eV_by_distance_from_that_interface": {"5 Å": -0.24, "8 Å": -0.16, "10 Å": -0.16, "13 Å": -0.21, "15 Å": -0.12}}, "r²SCAN": {"oxide_edges_nearest_the_defect_in_the_clean_stack_eV": {"valence": -2.56, "conduction": 1.89}, "those_edges_as_the_layer_of_defects_shifts_them_eV": {"valence": -2.78, "conduction": 1.66}, "peaks_that_it_adds_in_that_gap": "none found", "bader_electrons_gained_by_the_electrode": 0.33, "bader_charges": {"F205": -0.81, "Hf157": 2.59, "Hf103": 2.5}, "their_changes_from_the_clean_stack": {"Hf157": 0.06, "Hf103": 0.02}, "spin_on_the_near_atoms_muB": 0.0, "shift_of_the_oxide's_bands_eV_by_distance_from_that_interface": {"5 Å": -0.24, "8 Å": -0.15, "10 Å": -0.16, "13 Å": -0.21, "15 Å": -0.12}}, "PBEsol": {"oxide_edges_nearest_the_defect_in_the_clean_stack_eV": {"valence": -2.27, "conduction": 1.62}, "those_edges_as_the_layer_of_defects_shifts_them_eV": {"valence": -2.48, "conduction": 1.41}, "peaks_that_it_adds_in_that_gap": "none found", "bader_electrons_gained_by_the_electrode": 0.29, "bader_charges": {"F205": -0.78, "Hf157": 2.47, "Hf103": 2.39}, "their_changes_from_the_clean_stack": {"Hf157": 0.06, "Hf103": 0.02}, "spin_on_the_near_atoms_muB": 0.0, "shift_of_the_oxide's_bands_eV_by_distance_from_that_interface": {"5 Å": -0.22, "8 Å": -0.13, "10 Å": -0.14, "13 Å": -0.19, "15 Å": -0.11}}}, "run_times": ["search of the defect's forms with the learned potential PET-MAD (204 atoms): 151 s on 16 vCPUs (AMD EPYC).", "relaxation with r²SCAN, 8 runs (204 atoms): 102 to 628 s each on 16 vCPUs (AMD EPYC).", "single point with r²SCAN, 4 runs (204 atoms): 483 to 1,808 s each on 16 vCPUs (AMD EPYC).", "relaxations with a learned potential, and not DFT (204 atoms): 10 s on one shared H100.", "single point with HSE06, 3 runs (204 atoms): 64 to 1,235 s each on one H200.", "single point with LAK, 2 runs (204 atoms): 4,057 to 6,884 s each on 16 vCPUs (AMD EPYC).", "single point with PBEsol, 2 runs (204 atoms): 479 to 922 s each on 16 vCPUs (AMD EPYC)."]}